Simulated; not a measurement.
{"formula": "NaYGe2O6", "space_group": "C2/c", "property": "Bader charges", "method": {"name": "r²SCAN, with Bader's analysis of the density", "program": "our DFT code", "known_error": "In our tests on over 100 crystals, our DFT code's and VASP's mean charges of an element differed by 0.01 e in the median, and by about 0.3 e at most, in perchlorates, where our DFT code's match a calculation with all the electrons."}, "notes": ["A Bader charge is not an oxidation state: in a salt it's usually smaller, and in an alloy it also counts how the atoms share the space.", "Our own script averages the atoms' charges, and gives any maximum of the density on a bond between two like atoms of a non-metal or metalloid to those atoms.", "The remaining notes are on the crystal's structure and ground state.", "The gap in r²SCAN is typically 20 to 30% too narrow, by our tests."], "structure": {"cell": {"a": 10.49, "b": 9.588, "c": 5.669, "beta": 107.2}, "sites": [["Na", "4e", 0, 0.1898, 0.25], ["Y", "4e", 0, 0.608, 0.25], ["Ge", "8f", 0.2086, 0.0871, 0.742], ["O", "8f", 0.1176, 0.4202, 0.1511], ["O", "8f", 0.1385, 0.2484, 0.6628], ["O", "8f", 0.1422, 0.0165, 0.972]], "relaxed_in": "r²SCAN", "starting_structure": "a calculated one from the Alexandria database"}, "values": {"mean_charges_e": {"Na": 0.9, "Y": 2.28, "Ge": 2.49, "O": -1.36}, "mean_basin_volumes_Å3": {"Na": 9.1, "Y": 12.4, "Ge": 7.9, "O": 16.5}}, "ground_state": {"method": "r²SCAN", "program": "our DFT code", "energy_above_hull_meV_per_atom": 12, "magnetic_order": "none"}, "run_times": {"this_property": ["Our DFT code, r²SCAN single point with Bader charges (20 atoms, 144 k-points): 16 s on 16 vCPUs (Intel Xeon)."]}}